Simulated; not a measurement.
{"formula": "Cu2SiO3", "space_group": "Imm2", "property": "Pockels effect", "method": {"name": "r²SCAN perturbation theory for χ⁽²⁾, the Raman tensors, the Born charges and the vibrations at Γ, in a clamped cell at 0 K and at low optical frequency", "program": "The DFT code, with our own scripts for combining those by Veithen, Gonze and Ghosez's formula", "known_error": "In our tests of χ⁽²⁾, from which the electrons' part follows, on CdTe, ZnGeP₂, GaAs and ZnO, whose gaps in r²SCAN are under 1.5 eV, the largest entries were 1.2, 1.2, 1.35 and 3.2 times those measured with infrared light (ZnO's by Zu et al., arXiv:2304.14532), and a smaller entry was far rougher."}, "notes": ["The electrons' response keeps r²SCAN's own gap, which is about 0.9 eV on its k-mesh, though a mesh can miss the band edges. The electrons' part of r doesn't rest on the vibrations, and is given for its own best directions.", "Copper's filled 3d levels lie too high in r²SCAN, which often makes the gap far too narrow, so the electrons' response may be several times too large.", "The remaining notes are on the crystal's structure and ground state.", "r²SCAN binds monovalent Cu in oxides too weakly against divalent Cu and the metal, by about 0.1 eV for each Cu atom in our test against measurement. So it makes Cu₂O unstable against CuO and Cu, though the real one is stable.", "r²SCAN puts Cu's and Ag's filled d levels too high, so such a compound's gap is typically 0.8 to 1.5 eV too narrow, and can close."], "caution": "The crystal's structure or ground state is in some doubt; see the notes after the results.", "structure": {"cell": {"a": 2.834, "b": 10.689, "c": 4.382}, "sites": [["Cu", "4d", 0, 0.278, 0], ["Si", "2a", 0, 0, 0.0418], ["O", "2b", 0, 0.5, 0.341], ["O", "4d", 0, 0.1264, 0.2458]], "relaxed_in": "r²SCAN", "starting_structure": "a guess, made by putting other elements into a known structure and scaling its cell"}, "values": {"largest_r_pm_per_V": null, "largest_n3r_pm_per_V": null, "largest_n3r_over_the_permittivity_along_the_field_pm_per_V": null, "largest_electrons_part_pm_per_V": 1.86, "refractive_indices_for_light_polarised": {"along a": 2.198, "along b": 2.041, "along c": 2.219}}, "ground_state": {"method": "r²SCAN", "program": "dft", "energy_above_hull_meV_per_atom": 231, "magnetic_order": "none"}, "notes_on_the_results": {"notes": ["No r is given. A vibration at Γ is imaginary, at 117i cm⁻¹, so in r²SCAN the crystal would distort, unless zero-point motion or heat holds it. The ions' response is given only at a minimum. That vibration's kinetic energy is 42% O, 37% Cu and 21% Si. Moving the atoms along the vibration at 117i cm⁻¹ would lower the space group to Cm.", "The remaining notes are on the crystal's structure and ground state.", "The crystal's relaxation moved far from the starting structure."]}, "run_times": {"this_property": ["r²SCAN DFPT Raman tensors and χ⁽²⁾ with their ground state (6 atoms, 8×8×8 k-mesh, 12×12×12 k-mesh for the density and further k-points of its own for the field's response): 54 s on 16 vCPUs (AMD EPYC).", "r²SCAN DFPT Γ-point phonons, permittivity and Born charges with their ground state (6 atoms, 432 k-points, further k-points of its own for the field's response): 26 s on 16 vCPUs (AMD EPYC).", "Together these used 21 vCPU-minutes."]}}